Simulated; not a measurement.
{"formula": "AgCuSe", "space_group": "Cm", "property": "refractive index and optical absorption", "method": {"name": "r²SCAN by independent particles, moved to HSE06's gap, without excitons, local fields, phonons or spin–orbit coupling", "program": "dft", "known_error": "In our tests on 54 crystals with direct gaps over 1.2 eV, it missed the refractive index measured below the gap by 3% on average, while Abbe numbers were about a quarter too high, and absorption near the edge was often only half the measured."}, "notes": ["The onsets share the error of HSE06's gap. In our tests on 80 compounds of Cu or Ag, HSE06 missed the measured gap by 0.35 eV on average, and was usually too narrow.", "Coordinates of k are in the reciprocal axes of the conventional cell.", "The remaining notes are on the crystal's structure and ground state.", "r²SCAN puts Cu's and Ag's filled d levels too high, so such a compound's gap is typically 0.6 to 1.1 eV too narrow, and can close."], "caution": "Some of these results are doubtful; see the notes after them.", "values": {"refractive_index_at_long_wavelengths": 3.19, "electronic_permittivity": 10.2, "refractive_index_at_589_nm": 4.05, "refractive_index_at_589_nm_by_polarisation": {"perpendicular to the ab plane": 3.71, "along b": 3.96, "along a": 4.47}, "birefringence_at_long_wavelengths": 0.225, "birefringence_at_589_nm": 0.756, "abbe_number": null, "onset_of_direct_absorption_at_1_per_μm_eV": 1.05, "onset_above_band_gap_eV": 0.08, "onset_of_direct_absorption_at_10_per_μm_eV": 2.05, "direct_absorption_at_589_nm_per_μm": 14, "efficiency_of_an_ideal_solar_cell_0.5_μm_thick_by_direct_absorption_percent": 26.6}, "structure": {"cell": {"a": 8.463, "b": 4.22, "c": 6.868, "beta": 95.75}, "sites": [["Ag", "2a", 0, 0, 0], ["Ag", "2a", 0.4371, 0, 0.6713], ["Cu", "2a", 0.2141, 0, 0.3463], ["Cu", "2a", 0.5085, 0, 0.2653], ["Se", "2a", 0.3111, 0, 0.0079], ["Se", "2a", 0.7041, 0, 0.5185]], "relaxed_in": "r²SCAN", "starting_structure": "a calculated one from the Alexandria database"}, "ground_state": {"method": "r²SCAN", "program": "dft", "energy_above_hull_meV_per_atom": 49, "magnetic_order": "none"}, "notes_on_the_results": {"notes": ["Every transition is moved up by 0.53 eV, which makes the least direct gap 1.01 eV, as in HSE06. The band gap in HSE06 is 0.97 eV, and without phonons nothing is absorbed between the two.", "The transition across r²SCAN's least direct gap, at a point near k = (0.11, 0, −0.02), is weak: its Kane energy 2|p|²/m is 0.31 eV, as a mean over polarisations. The first transition at that point whose mean Kane energy is 1 eV or more lies 0.48 eV higher.", "Some polarisation reaches 1 per μm at 1.01 eV, and at 1.69 eV all of them do, a spread of 0.68 eV. The first polarisation lies along b and the last at 39° from a, 90° apart.", "Up to 8 eV, the mean ε₂, smoothed by 0.1 eV, has a peak of 14 at 2.8 eV.", "Light of 589 nm lies above the direct gap, so the index there is the real part of a complex one, which we haven't tested and which can change fast with the wavelength. The mean index rises by 0.3041 from 656 to 486 nm, for an Abbe number of 10.0, which doesn't count, since the crystal absorbs at or near those wavelengths.", "Sunlight (AM1.5G) offers 49.6 mA/cm² above the band gap of 0.97 eV, of which a film 500 nm thick on a mirror, with no reflection at its front, absorbs 42.3. With only the radiative loss of a perfect absorber with that gap, a film's efficiency would be 26.6%. That is as uncertain as the absorption near the edge.", "The shift exceeds the gap that it corrects, so the strength of the absorption near the edge is uncertain.", "The remaining notes are on the crystal's structure and ground state.", "Another structure of this formula, one from Alexandria in space group C2/m, lies 41 meV per atom below the crystal."]}, "run_times": {"this_property": ["HSE06 single point with band energies (6 atoms, 147 k-points, bands at 7 k-points): 26 s on 16 vCPUs (Intel Xeon).", "HSE06 single point (6 atoms, 147 k-points): 20 s on 16 vCPUs (AMD EPYC).", "r²SCAN single point with independent-particle optics (6 atoms, 288 k-points, 144-point k-mesh for the optics, 79 bands, k·p interpolation between the k-points): 47 s on 4 vCPUs (AMD EPYC).", "r²SCAN single point with independent-particle optics (6 atoms, 288 k-points, 1 k-point for the optics, 9 empty bands): 40 s on 4 vCPUs (AMD EPYC).", "Together these used 18 vCPU-minutes."]}}